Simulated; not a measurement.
{"material": "amorphous SiO₂/largely crystalline HfO₂ with an oxide layer of Ta, at 10.9×10¹⁴ cations/cm²", "family": "thinner and thicker dipole layers between amorphous silica and largely crystalline hafnia", "design": {"dopant": "Ta", "codopant": null, "share": 50, "cations": 12}, "added_cations_1e14_per_cm2": {"Ta": 10.88}, "method": "Learned potentials made this structure. NEP89 quenched the two films, and PET-MAD relaxed them, and then, with every mass set to 25 u, melted the middle of the stack at 5000 K, held it at 3200 K for 4.5 ps, cooled it to 1400 K in 9 ps and then to 100 K, and relaxed it. r²SCAN at 500 eV (PAW, Γ point, dipole correction) then relaxed it for up to 12 steps, towards 0.12 eV/Å. Atoms tagged 0 stayed where the potentials put them, and those tagged 2 moved as one body. The undoped stacks' and crystalline oxides' values were calculated beforehand in the DFT code, with the same PAW files. A threshold shift is the vacuum step of a blank, which is the same stack with a layer of HfO₂, less this stack's. The blank's layer has as many cations as this one. What HSE06 adds to the blank is taken from a blank with eight. No cell was tested for whether bonds still join the silica to the hafnia.", "check_against_measurements": "At this dose the method failed its check. With La, Al and Y, mean shifts from the blank were 0.37 V off, where predicting no shift gives 0.29, though the three came out in the measured order. From the stack with no layer, which wasn't the check's zero, they were 0.20 V off. The measured values were interpolated or scaled from other doses, and the other elements and quantities are unchecked at this one. Measured with Ta alone, in other stacks: about +0.1 V from a cap of unknown dose (Sato et al., VLSI Symposium 2008).", "limits": "There is no silicon channel, gate metal or fixed charge, and the layer was put at the interface by hand. The potentials have no explicit long-range electrostatics. PET-MAD's energies favour large dipoles more than r²SCAN's do, so it probably exaggerates differences between layers. The slab's free faces can set its gap. The melt's height is fixed by an assumed volume for each oxide, which the added thickness mostly repeats.", "note": "This is one small glass. Its step scatters from glass to glass by 0.6 to 1.2 V, depending on the layer, so only the mean of many is a prediction. A state's shares are as the DFT code divides it among the atoms, and another division would give other shares.", "zero_of_the_shifts": "The blank only adds HfO₂ to HfO₂, which should shift nothing, yet its vacuum step lies 0.41 ± 0.05 V from that of the stack with no layer, for an unknown cause. So the zero of these shifts is unsure by about that much, and those from the blank were mostly more negative than the measured ones. This layer's mean shift is negative from the blank and positive from the stack with no layer, so the calculation doesn't show which way it moves a threshold.", "threshold_shift_of_all_cells_V": {"mean": -0.365, "standard_error": 0.061, "cells": 128, "mean_from_the_stack_with_no_layer": 0.045}, "r2SCAN": {"vacuum_step_hafnia_less_silica_eV": -1.073, "slab_gap_eV": 3.479, "highest_filled_state_shares": {"O": 0.95, "Si": 0.0, "Hf": 0.05, "Ta": 0.0}, "lowest_empty_state_shares": {"O": 0.33, "Si": 0.01, "Hf": 0.02, "Ta": 0.65}, "threshold_shift_V": -0.676, "largest_force_left_eV_per_angstrom": 0.061, "dopants": {"Ta": {"effective_coordination_number": 4.83, "oxygen_bond_angstrom": 1.925, "share_of_its_oxygens_on_Si": 0.33, "share_of_its_oxygens_on_Hf": 0.39}}, "Si_O_Si_bridges": 41, "oxygens_on_one_Si": 14, "O_O_bonds": 0}, "structure_from_the_learned_potentials": {"cell_angstrom": [10.5, 10.5, 32.0], "elements": "O Si O O O Si Si Si Si O O Si O O O O Si O O O O O O Si O Si O O O O O Si O O O O Si O O Si O O Si O Si Si O O O Si Si Si Si O Si Si O Si O O O Si Si O O O O O O O O O O Hf O O O Hf Hf Hf O O O Hf O O O O Hf Hf Hf Hf O Hf Hf O O O O O Hf Hf O O O Hf Hf Hf O O O O O O O Hf O O O O O O O Hf O O Hf Hf Hf O O Hf O O O O Hf O O O O O O Hf Ta O O O Ta O Ta O O O O O Ta Ta O O O O O O O O O O O O Ta O O Ta Ta O Ta O Ta Ta O O O O Ta O", "tags": "100111011111110000011000110101110111101010111000010100011101000001110001222211122121211111112122112221212221222211121112211212122111221122112212111111111111111111111111111111111111111111", "positions_angstrom": [[1.257, 8.568, 16.761], [4.524, 10.298, 6.16], [1.972, 4.996, 6.706], [3.188, 0.141, 9.924], [2.48, 3.704, 10.99], [2.298, 1.003, 14.118], [3.104, 3.962, 7.276], [10.112, 2.383, 13.543], [4.551, 8.876, 11.635], [1.087, 8.989, 9.821], [7.174, 3.66, 11.065], [6.451, 9.818, 13.509], [2.304, 5.373, 15.632], [6.771, 1.199, 11.255], [4.598, 0.019, 7.798], [3.506, 0.895, 5.496], [0.924, 6.164, 7.171], [7.426, 4.479, 6.553], [9.435, 8.549, 8.87], [0.594, 3.228, 12.586], [5.115, 10.003, 12.615], [1.912, 10.171, 7.101], [0.801, 6.593, 8.74], [9.848, 1.529, 6.504], [10.249, 7.176, 11.163], [6.136, 6.768, 14.441], [3.828, 8.836, 5.935], [4.6, 6.485, 14.881], [4.62, 3.964, 6.609], [0.963, 1.444, 10.618], [4.64, 5.166, 11.088], [0.087, 7.722, 9.658], [3.237, 8.404, 8.454], [2.499, 1.337, 12.525], [6.472, 5.794, 13.155], [2.955, 8.919, 11.848], [6.004, 2.584, 11.487], [7.57, 10.186, 7.753], [7.1, 6.553, 15.738], [2.565, 8.672, 6.98], [7.805, 9.794, 12.569], [9.697, 3.078, 6.91], [3.918, 5.361, 15.838], [5.124, 7.45, 12.004], [5.858, 6.076, 11.666], [2.15, 1.126, 6.379], [9.974, 0.565, 7.817], [9.91, 5.659, 6.787], [6.497, 2.114, 7.14], [3.859, 4.054, 10.216], [7.138, 0.727, 6.569], [8.207, 0.564, 11.625], [8.919, 4.444, 7.258], [8.658, 4.427, 8.877], [4.135, 9.626, 9.082], [7.304, 4.631, 9.779], [5.192, 9.073, 10.133], [1.638, 2.519, 11.597], [6.092, 4.233, 8.755], [5.517, 2.758, 13.026], [2.488, 2.455, 7.275], [8.942, 10.105, 8.635], [6.124, 3.7, 7.212], [1.508, 7.546, 6.497], [8.492, 1.073, 5.724], [7.002, 6.084, 10.474], [8.842, 0.163, 10.185], [9.09, 1.557, 12.596], [3.309, 4.565, 8.741], [6.03, 0.002, 5.624], [0.724, 1.404, 5.647], [4.761, 2.701, 10.432], [3.618, 2.745, 24.686], [5.368, 3.862, 24.967], [0.121, 5.272, 24.485], [5.361, 5.233, 26.436], [1.821, 9.065, 22.866], [7.281, 10.222, 21.718], [7.039, 2.975, 22.244], [7.121, 1.279, 26.076], [7.119, 0.022, 24.495], [8.855, 9.398, 22.832], [1.867, 10.482, 26.448], [2.93, 9.888, 19.585], [7.115, 7.996, 24.678], [5.842, 1.224, 22.443], [3.612, 10.24, 21.449], [9.516, 1.094, 16.507], [3.696, 8.179, 22.236], [3.563, 4.909, 22.316], [7.088, 6.541, 22.558], [10.231, 2.883, 21.615], [3.606, 5.273, 24.485], [0.348, 6.119, 22.548], [8.872, 3.86, 24.97], [8.865, 5.235, 26.437], [0.731, 1.247, 21.951], [4.931, 6.502, 22.284], [8.873, 10.483, 26.447], [5.368, 10.483, 26.45], [5.366, 9.113, 24.977], [5.962, 10.054, 17.954], [3.615, 0.021, 24.493], [1.118, 9.781, 20.042], [0.12, 2.746, 24.688], [3.612, 6.524, 26.071], [1.869, 3.863, 24.974], [0.177, 9.858, 21.888], [0.12, 0.023, 24.489], [0.114, 7.997, 24.68], [5.372, 2.426, 26.496], [1.861, 7.676, 26.5], [8.346, 1.458, 21.802], [9.639, 9.247, 15.324], [3.416, 1.384, 19.319], [3.62, 1.276, 26.076], [5.274, 3.839, 22.946], [8.93, 3.665, 22.914], [3.92, 9.987, 17.761], [1.871, 2.425, 26.504], [5.366, 7.673, 26.498], [6.068, 5.508, 19.1], [9.12, 3.3, 19.948], [7.113, 6.526, 26.066], [7.363, 7.764, 20.918], [7.111, 5.272, 24.481], [3.947, 1.224, 22.654], [8.866, 9.114, 24.973], [0.12, 1.274, 26.077], [10.412, 7.594, 20.982], [5.495, 9.025, 22.853], [3.468, 1.475, 17.176], [7.122, 2.747, 24.683], [8.862, 7.676, 26.497], [7.248, 2.986, 15.342], [1.676, 4.142, 22.882], [1.864, 9.114, 24.974], [3.614, 7.996, 24.686], [3.416, 2.79, 21.543], [9.001, 9.756, 20.359], [1.865, 5.234, 26.447], [8.87, 2.426, 26.503], [7.594, 3.329, 17.784], [0.114, 6.528, 26.07], [8.938, 7.959, 19.881], [1.028, 7.246, 14.226], [0.354, 9.634, 12.43], [1.068, 6.042, 18.135], [3.012, 3.253, 19.652], [8.832, 5.783, 19.214], [10.455, 4.814, 19.015], [1.178, 3.232, 19.682], [10.168, 3.81, 17.412], [3.435, 1.701, 15.02], [8.92, 8.081, 17.969], [3.328, 3.382, 17.815], [1.707, 10.178, 11.057], [1.067, 6.747, 16.209], [3.59, 5.051, 20.185], [3.622, 7.954, 20.144], [6.336, 8.384, 14.235], [8.78, 7.486, 13.847], [2.082, 10.016, 14.717], [6.338, 2.891, 20.307], [3.958, 6.045, 17.357], [6.38, 0.598, 14.461], [9.793, 6.462, 16.13], [4.69, 3.97, 15.56], [8.966, 6.609, 22.978], [0.159, 4.954, 20.997], [8.892, 2.812, 16.425], [7.221, 9.374, 16.584], [6.432, 10.33, 19.824], [5.625, 2.334, 14.929], [8.362, 7.974, 16.095], [5.455, 1.373, 16.8], [10.302, 7.883, 12.988], [5.621, 8.059, 18.349], [0.616, 10.25, 15.992], [4.643, 6.657, 18.958], [2.347, 6.604, 22.39], [7.272, 4.933, 21.432], [9.577, 3.342, 14.69], [0.688, 1.401, 14.406], [7.382, 4.153, 19.464], [1.562, 0.804, 17.221]]}, "structure_after_r2SCAN": {"cell_angstrom": [10.5, 10.5, 32.0], "elements": "O Si O O O Si Si Si Si O O Si O O O O Si O O O O O O Si O Si O O O O O Si O O O O Si O O Si O O Si O Si Si O O O Si Si Si Si O Si Si O Si O O O Si Si O O O O O O O O O O Hf O O O Hf Hf Hf O O O Hf O O O O Hf Hf Hf Hf O Hf Hf O O O O O Hf Hf O O O Hf Hf Hf O O O O O O O Hf O O O O O O O Hf O O Hf Hf Hf O O Hf O O O O Hf O O O O O O Hf Ta O O O Ta O Ta O O O O O Ta Ta O O O O O O O O O O O O Ta O O Ta Ta O Ta O Ta Ta O O O O Ta O", "tags": "100111011111110000011000110101110111101010111000010100011101000001110001222211122121211111112122112221212221222211121112211212122111221122112212111111111111111111111111111111111111111111", "positions_angstrom": [[1.315, 8.441, 16.573], [4.524, 10.298, 6.16], [1.972, 4.996, 6.706], [3.214, 0.157, 9.911], [2.518, 3.688, 10.956], [2.394, 0.971, 14.012], [3.104, 3.962, 7.276], [10.18, 2.332, 13.479], [4.56, 8.824, 11.606], [1.109, 8.985, 9.76], [7.201, 3.594, 11.024], [6.507, 9.735, 13.454], [2.39, 5.236, 15.486], [6.796, 1.126, 11.247], [4.598, 0.019, 7.798], [3.506, 0.895, 5.496], [0.924, 6.164, 7.171], [7.426, 4.479, 6.553], [9.435, 8.549, 8.87], [0.614, 3.192, 12.499], [5.153, 9.928, 12.595], [1.912, 10.171, 7.101], [0.801, 6.593, 8.74], [9.848, 1.529, 6.504], [10.245, 7.243, 11.179], [6.183, 6.696, 14.396], [3.828, 8.836, 5.935], [4.64, 6.431, 14.811], [4.62, 3.964, 6.609], [0.983, 1.427, 10.549], [4.674, 5.115, 11.068], [0.09, 7.73, 9.662], [3.237, 8.404, 8.454], [2.562, 1.338, 12.435], [6.501, 5.716, 13.117], [2.968, 8.893, 11.794], [6.029, 2.519, 11.434], [7.57, 10.186, 7.753], [7.134, 6.476, 15.706], [2.565, 8.672, 6.98], [7.869, 9.691, 12.509], [9.697, 3.078, 6.91], [3.998, 5.26, 15.734], [5.131, 7.397, 11.978], [5.875, 6.032, 11.647], [2.15, 1.126, 6.379], [9.974, 0.565, 7.817], [9.91, 5.659, 6.787], [6.497, 2.114, 7.14], [3.896, 4.02, 10.184], [7.138, 0.727, 6.569], [8.242, 0.513, 11.612], [8.919, 4.444, 7.258], [8.658, 4.427, 8.877], [4.135, 9.626, 9.082], [7.313, 4.608, 9.774], [5.2, 9.04, 10.108], [1.67, 2.494, 11.518], [6.092, 4.233, 8.755], [5.548, 2.696, 12.964], [2.488, 2.455, 7.275], [8.942, 10.105, 8.635], [6.124, 3.7, 7.212], [1.508, 7.546, 6.497], [8.492, 1.073, 5.724], [7.028, 6.055, 10.471], [8.883, 0.167, 10.172], [9.112, 1.495, 12.6], [3.309, 4.565, 8.741], [6.03, 0.002, 5.624], [0.724, 1.404, 5.647], [4.787, 2.654, 10.38], [3.832, 2.597, 24.503], [5.582, 3.714, 24.785], [0.335, 5.124, 24.303], [5.576, 5.084, 26.254], [2.018, 8.918, 22.687], [7.464, 10.053, 21.543], [7.251, 2.814, 22.084], [7.335, 1.13, 25.894], [7.333, -0.126, 24.312], [9.054, 9.264, 22.655], [2.081, 10.334, 26.266], [3.1, 9.732, 19.431], [7.33, 7.848, 24.495], [6.041, 1.06, 22.272], [3.812, 10.089, 21.285], [9.612, 0.921, 16.337], [3.894, 8.027, 22.067], [3.775, 4.75, 22.141], [7.302, 6.395, 22.393], [10.418, 2.71, 21.431], [3.82, 5.124, 24.303], [0.552, 5.987, 22.378], [9.086, 3.712, 24.787], [9.079, 5.087, 26.254], [0.946, 1.092, 21.762], [5.135, 6.356, 22.05], [9.088, 10.335, 26.264], [5.583, 10.335, 26.267], [5.58, 8.965, 24.794], [6.122, 9.91, 17.787], [3.829, -0.127, 24.31], [1.293, 9.608, 19.867], [0.335, 2.597, 24.505], [3.826, 6.376, 25.888], [2.083, 3.715, 24.791], [0.374, 9.703, 21.713], [0.334, -0.125, 24.306], [0.328, 7.849, 24.498], [5.586, 2.277, 26.314], [2.075, 7.528, 26.318], [8.545, 1.311, 21.61], [9.784, 9.09, 14.979], [3.55, 1.229, 19.166], [3.834, 1.128, 25.894], [5.487, 3.695, 22.77], [9.144, 3.517, 22.737], [4.065, 9.834, 17.6], [2.085, 2.277, 26.321], [5.58, 7.525, 26.316], [6.234, 5.372, 18.936], [9.286, 3.17, 19.784], [7.327, 6.378, 25.883], [7.573, 7.629, 20.755], [7.325, 5.123, 24.299], [4.149, 1.078, 22.477], [9.08, 8.965, 24.79], [0.334, 1.126, 25.894], [10.6, 7.463, 20.828], [5.721, 8.866, 22.664], [3.581, 1.307, 17.042], [7.336, 2.598, 24.5], [9.076, 7.527, 26.315], [7.382, 2.899, 15.218], [1.892, 3.977, 22.695], [2.078, 8.965, 24.791], [3.828, 7.848, 24.504], [3.653, 2.645, 21.361], [9.186, 9.628, 20.176], [2.079, 5.085, 26.265], [9.084, 2.278, 26.321], [7.728, 3.182, 17.644], [0.328, 6.379, 25.888], [9.136, 7.837, 19.7], [1.054, 7.148, 14.079], [0.385, 9.655, 12.376], [1.198, 5.928, 17.986], [3.166, 3.103, 19.493], [9.001, 5.649, 19.051], [10.619, 4.678, 18.88], [1.336, 3.08, 19.556], [10.343, 3.619, 17.302], [3.534, 1.638, 14.922], [9.119, 7.96, 17.78], [3.44, 3.226, 17.652], [1.708, 10.157, 11.018], [1.153, 6.604, 16.063], [3.751, 4.904, 20.01], [3.773, 7.803, 19.985], [6.392, 8.304, 14.181], [8.759, 7.262, 13.824], [2.189, 9.966, 14.573], [6.52, 2.754, 20.158], [4.034, 5.919, 17.257], [6.491, 0.527, 14.379], [9.886, 6.274, 15.99], [4.821, 3.906, 15.47], [9.172, 6.496, 22.829], [0.327, 4.817, 20.843], [9.033, 2.673, 16.32], [7.43, 9.284, 16.436], [6.596, 10.17, 19.648], [5.745, 2.27, 14.852], [8.491, 7.825, 15.912], [5.571, 1.268, 16.689], [10.256, 7.92, 13.032], [5.768, 7.917, 18.172], [0.711, 10.143, 15.833], [4.807, 6.516, 18.823], [2.554, 6.456, 22.246], [7.487, 4.786, 21.277], [9.692, 3.312, 14.627], [0.789, 1.359, 14.316], [7.551, 4.025, 19.322], [1.668, 0.626, 17.092]]}, "run_times": ["melt and quench of 2 cells with the learned potential PET-MAD, 64 runs (186 atoms): 2,757 to 5,511 s each on 4 vCPUs (AMD EPYC, Intel Xeon).", "r²SCAN relaxation, 128 runs (186 atoms): 140 to 1,916 s each on 16 vCPUs (AMD EPYC, Intel Xeon).", "HSE06 single point, 4 runs (186 atoms): 699 to 1,373 s each on 16 vCPUs (AMD EPYC, Intel Xeon)."]}